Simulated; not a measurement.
{"formula": "LaF3", "space_group": "P6_3/mmc", "property": "electronic permittivity and Born charges", "method": {"name": "HSE06 perturbation theory, with the ions held, on the structure from r²SCAN", "program": "dft", "known_error": "In our tests of HSE06 on 19 crystals without moments, the electronic permittivity was typically 2% from the measured one, and at worst 35% too low."}, "notes": ["The indices and the reflectance, at normal incidence, hold well below the gap and above the vibrations, and the polarisability is by Clausius and Mossotti's relation. A single permittivity is a mean over directions, and the single index and the reflectance follow from the mean electronic permittivity. The principal indices are listed lowest first, and the birefringence is their spread.", "Tensors have x along a and y in the plane of a and b, and a Born tensor is that of the atom at its site's listed position, with a row for each direction of the field. An element's sites are numbered in the structure's order.", "The structure's stability wasn't tested in HSE06.", "The remaining notes are on the crystal's structure and ground state.", "A real form can lie above another if it is made at high pressure or temperature. DFT can also misrank two forms, as r²SCAN puts rutile above anatase, and hcp Co above bcc.", "The gap of a halide in r²SCAN is typically 25 to 35% too narrow, by our tests."], "caution": "The crystal's structure or ground state is in some doubt; see the notes after the results.", "values": {"electronic_permittivity": 2.63, "refractive_index": 1.62, "principal_refractive_indices": [1.621, 1.621, 1.624], "birefringence": 0.004, "reflectance_below_the_gap": 0.056, "electronic_polarisability_Å3_per_formula_unit": 4.62, "electronic_permittivity_tensor": [[2.63, 0, 0], [0, 2.63, 0], [0, 0, 2.64]], "born_charges_e": [{"site": "La", "mean": 4.12, "tensor": [[4.11, 0, 0], [0, 4.11, 0], [0, 0, 4.13]]}, {"site": "F1", "mean": -1.4, "tensor": [[-1.77, 0, 0], [0, -1.77, 0], [0, 0, -0.67]]}, {"site": "F2", "mean": -1.36, "tensor": [[-1.17, 0, 0], [0, -1.17, 0], [0, 0, -1.73]]}]}, "measured": ["Measured on LaF3 (P-3c1): refractive index 1.592 (single crystal, at 1064 nm, 300 K).", "Measured on LaF3 (tysonite, P-3c1): refractive index 1.6 (single crystal).", "Measured on LaF3 (P-3c1): refractive index 1.615 (single crystal, at 442 nm, 300 K)."], "structure": {"cell": {"a": 4.159, "c": 7.341}, "sites": [["La", "2c", "1/3", "2/3", 0.25], ["F", "2b", 0, 0, 0.25], ["F", "4f", "1/3", "2/3", 0.58]], "relaxed_in": "r²SCAN", "starting_structure": "a calculated one from the Materials Project"}, "ground_state": {"method": "r²SCAN", "program": "dft", "energy_above_hull_meV_per_atom": 19, "magnetic_order": "none"}, "notes_on_the_results": {"notes": ["The remaining notes are on the crystal's structure and ground state.", "The crystal lies 19 meV per atom above another structure of this formula, a measured one (COD 9017319) in space group P-3c1."]}, "run_times": {"this_property": ["HSE06 single point (8 atoms, 32 k-points): 8 s on 16 vCPUs (AMD EPYC).", "HSE06 DFPT permittivity and Born charges with their ground state (8 atoms, 32 k-points, 32-point k-mesh for the field's response in a reduced basis, 256-point k-mesh for the sum of the electric susceptibility, 18-point k-mesh for the exact exchange in that response): 4.1 min on 16 vCPUs (AMD EPYC).", "Together these used 67 vCPU-minutes."]}}